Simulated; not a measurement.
{"formula": "LaYbAl3O7", "space_group": "P2_1", "property": "plasma frequency and Fermi velocity", "method": {"name": "r²SCAN", "program": "The DFT code and BoltzTraP2 26.3.1", "known_error": "In our tests on 28 metals, its plasma frequencies missed the measured ones by 13% in the median and were mostly too high, most of all in the magnets Fe and FeSn, at 1.7 and 2.6 times the measured."}, "notes": ["BoltzTraP2 interpolated the bands from 495 irreducible k-points. The sums over the Fermi surface are at 300 K, without spin–orbit coupling. The plasma frequency is Drude's, unscreened. All electrons are taken to have one mean free path λ, which isn't calculated. Correlations that make electrons heavier are left out.", "The remaining notes are on the crystal's structure and ground state.", "r²SCAN binds trivalent Yb too weakly, by about 0.6 eV for each Yb atom beyond its usual error, and divalent YbCl₂ by 0.4, in our tests against measurement."], "caution": "Some of these results are doubtful; see the notes after them.", "structure": {"cell": {"a": 5.163, "b": 7.811, "c": 7.795, "beta": 90.22}, "sites": [["La", "2a", 0.0043, 0, 0.0962], ["Yb", "2a", 0.0208, 0.3228, 0.4175], ["Al", "2a", 0.4589, 0.8057, 0.8852], ["Al", "2a", 0.4643, 0.5181, 0.5984], ["Al", "2a", 0.5004, 0.1609, 0.7567], ["O", "2a", 0.1998, 0.0169, 0.3912], ["O", "2a", 0.2053, 0.2985, 0.1084], ["O", "2a", 0.3053, 0.0034, 0.8512], ["O", "2a", 0.2999, 0.7396, 0.0766], ["O", "2a", 0.3109, 0.3282, 0.6715], ["O", "2a", 0.3152, 0.5592, 0.4006], ["O", "2a", 0.3203, 0.6717, 0.732]], "relaxed_in": "r²SCAN", "starting_structure": "a guess, made by putting other elements into another crystal's structure, and relaxing or resizing it with learned potentials"}, "values": {"plasma_frequency_eV": 0.63, "rms_fermi_velocity_1e5_m_per_s": 1.27, "resistivity_times_mean_free_path_1e-16_ohm_m2": 369, "lowest_plasma_frequency_eV": 0.6, "highest_plasma_frequency_eV": 0.66, "resistivity_times_mean_free_path_along_best_axis_1e-16_ohm_m2": 350, "resistivity_times_mean_free_path_along_worst_axis_1e-16_ohm_m2": 402}, "ground_state": {"method": "r²SCAN", "program": "dft", "energy_above_hull_meV_per_atom": 22, "magnetic_order": "none"}, "notes_on_the_results": {"notes": ["The plasma frequency is 0.66 eV at 20° from [101], 0.62 along b and 0.60 at 3° from [10−1], with a root mean square of 0.63. On their own k-mesh, these sums have 0.12 states per eV and atom at the Fermi level.", "The resistivity times λ is 350 × 10⁻¹⁶ Ω m² at 17° from [101], 359 along b and 402 at 6° from [10−1], with a harmonic mean of 369.", "r²SCAN puts ytterbium's filled 4f states too high, so the real crystal may be a semiconductor, with no Fermi surface.", "In this method it has few carriers, whose number rests on a slight overlap of the bands, so these figures are only rough.", "The remaining notes are on the crystal's structure and ground state.", "r²SCAN puts ytterbium's filled 4f states too high, which often closes a gap. In that functional the crystal's electrons nearly fill whole bands, so the real one may well be a semiconductor.", "Spin–orbit coupling takes the ground state's density of states at the Fermi level from 0.16 to 1.74 per eV per atom. So large a change may come from a sharp peak, and is then unreliable."]}, "run_times": {"this_property": ["r²SCAN single point with band energies, 5 runs (24 atoms, 144 k-points): from 32 s (bands at 75 k-points) to 1.8 min (bands at 495 k-points) on 16 vCPUs, summing to 6.4 min.", "BoltzTraP2, band interpolation and Boltzmann transport, 3 runs (24 atoms, 16 bands): from 5 s (193 irreducible k-points) to 7 s (495 irreducible k-points) on 4 vCPUs (AMD EPYC), summing to 18 s.", "Together these used 1.7 vCPU-hours."]}}